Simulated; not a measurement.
{"material": "amorphous Si₃N₄", "defect": "interstitial Ag", "method": "These results are calculated by density functional theory, in the hybrid HSE06 unless a key names another functional. The film is modelled by 6 periodic cells, with no surface, which were chosen from 32 for a low energy, a wide gap and few dangling bonds. First learned NEP potentials quenched them from the melt at about 20 K/ps and a chosen density, with springs against gas molecules, and the learned PET-MAD-S 1.6 annealed those. r²SCAN then aged each by keeping whichever of over 100 local disturbances lowered it, and r²SCAN+rVV10 relaxed it to zero stress. Plain r²SCAN then relaxed its atoms once more. Each site is a random hollow of a cell. The film only relaxes about the defect, and isn't melted or annealed with it, so an impurity that was there during growth may be bonded otherwise. The search can move the defect by a bond or more, and to another place at each charge. Our plane-wave PAW DFT code relaxed each charge at fixed volume and spin, first in r²SCAN (500 eV) from distorted starts and from the neighbouring charges' structures, and then in HSE06 (450 eV) from the best of those, at Γ. Spin–orbit coupling and zero-point motion are left out. Charged cells have Kumagai and Oba's correction, and vertical levels that of Gake et al., both in our own code, with the film's dielectric constants from perturbation theory in r²SCAN, at Γ in one to three of its cells.", "known_error": "In our tests, mostly on vacancies, H and main-group guests in oxides and nitrides, a site's thermodynamic level in HSE06 moved by 0.05 eV in VASP at the same structures (root mean square), by 0.2 in a cell four times as large, and by 0.2 with 60% more starts, which moved a mean of six sites by 0.1. Most hardly moved, and a few by 1 eV or more. Those starts moved HSE06's vertical levels by 0.4 eV, and formation energies in both HSE06 and r²SCAN by 0.2, apart from two sites in Si₃N₄. Where we compared them, HSE06's gaps of such cells lay from about 1.5 eV under measured ones (SiO₂ and AlN) to about 1 over (Nb₂O₅), so whether a level near an edge is in a real film's gap isn't settled.", "check_against_measurements": "We found no measured level of an identified defect in an amorphous nitride. In HSE06, eleven vertical levels in amorphous oxides were 0.9 eV from measured absorption, photoemission and detrapping energies (root mean square), which misses our bar of 0.6, though an absorption also has the attraction that these leave out. The error in a change was 1.2 eV, against 2.1 for predicting none. HSE06's thermodynamic levels in two silicate glasses failed against redox potentials in melts: under 80% of pairs were in order, and changes were worse than predicting none. A melt compensates each charge and these cells don't, and the errors follow the defect's charge, by about 1 eV for each unit.", "definitions": "A level is the Fermi level at which two relaxed charges are equal in energy, whatever barrier lies between them. A vertical level keeps the atoms of its first charge, and has no attraction between electron and hole. Each method's edges are its own highest filled and lowest empty levels of the same cell with nothing added. They can be tail states, and they and the film's own traps can lie on the miscoordinated atoms that a fast quench leaves. U is the level at which a charge gains an electron less that at which it loses one. It is given only at sites where every carrier is on or beside the defect, and the spin on the Ag changes in both steps with no bond between anions made or broken, so its mean needn't be the difference of the mean levels. A carrier counts as spread if under about half of it lies in a sphere of 15 atoms' volume. So small a cell can't hold a shallow, hydrogen-like state. A state with no unpaired electron is spin-restricted. Each method has its own state of each charge, which is the lowest that it found, except that one with a spread carrier has to be 0.7 eV lower to count, and one with a carrier trapped elsewhere 0.5 eV. Charges that weren't tried can be lower, as the film itself can trap further carriers. A bond is any contact within 0.45 Å of the covalent radii's sum that no third atom bridges at over 80°. Formation energies have the Fermi level at the method's own valence edge, and exchange atoms with fcc Ag. They leave out what the glass itself gained, where undoing the defect shows a gain. If the Ag held all the change, its formal valence would be the charge. An atom's spin or share is that in its Voronoi cell.", "charges_tried": ["+3", "+2", "+1", "0", "−1"], "site": "2 of 6", "place_angstrom": [0.64, 8.84, 10.08], "the_host_cells_atoms_by_number_of_bonds_in_r2scan": {"N": {"2": 1, "3": 60, "4": 3}, "Si": {"4": 46, "5": 2}}, "structure_before_relaxing_made_from_the_r2scan_host": {"lattice_angstrom": [[10.619, -0.158, -0.106], [-0.158, 10.69, -0.141], [-0.106, -0.141, 10.479]], "positions_angstrom": {"N1": [0.55, 4.46, 7.62], "N2": [4.6, 6.64, 1.6], "N3": [0.06, 0.04, 9.48], "N4": [8.17, 7.61, 5.54], "N5": [5.01, 1.41, 7.91], "N6": [9.99, 6.92, 7.73], "N7": [3.79, 0.19, 2.84], "N8": [1.54, 6.43, 2.78], "N9": [5.34, 2.45, 2.53], "N10": [9.63, 4.79, 9.61], "N11": [8.57, 9.39, 0.23], "N12": [2.85, 2.61, 3.83], "N13": [8.96, 4.4, 1.33], "N14": [6.06, 8.9, 1.23], "N15": [9.39, 5.34, 3.94], "N16": [0.97, 1.73, 7.36], "N17": [8.9, 1.53, 7.37], "N18": [7.3, 2.91, 9.3], "N19": [1.65, 4.62, 5.12], "N20": [2.07, 8.1, 8.61], "N21": [0.48, 9.07, 1.73], "N22": [0.34, 3.34, 2.8], "N23": [2.88, 5.61, 7.9], "N24": [4.03, 3.67, 6.18], "N25": [1.42, 6.94, 6.08], "N26": [4.28, 9.87, 5.14], "N27": [3.47, 9.45, 0.34], "N28": [5.15, 1.53, 4.97], "N29": [1.36, 10.52, 4.1], "N30": [-0.05, 8.21, 4.43], "N31": [8.09, 2.64, 3.16], "N32": [10.11, 2.69, 4.92], "N33": [9.4, 1.93, 0.3], "N34": [3.03, 3.09, 8.62], "N35": [6.72, 2.96, 6.47], "N36": [8.3, 8.12, 2.8], "N37": [1.63, 1.11, 1.49], "N38": [6.93, 7.29, 7.66], "N39": [3.98, 5.3, 3.74], "N40": [2.85, 8.22, 4.15], "N41": [4.43, 7.19, 9.51], "N42": [4.89, 9.41, 8.45], "N43": [5.58, 4.73, 8.1], "N44": [5.77, 7.71, 4.06], "N45": [2.2, 6.57, 0.4], "N46": [4.1, 1.62, 0.25], "N47": [9.72, 0.06, 5.54], "N48": [6.36, 5.55, 5.37], "N49": [7.35, 0.08, 9.34], "N50": [6.81, -0.2, 6.52], "N51": [6.74, 5.3, 2.7], "N52": [0.83, 9.57, 6.78], "N53": [9.88, 0.44, 2.74], "N54": [7.0, 0.95, 1.13], "N55": [2.98, 3.95, 1.55], "N56": [4.83, 7.48, 6.45], "N57": [7.17, 5.92, -0.07], "N58": [9.87, 6.99, 0.83], "N59": [8.34, 4.55, 7.32], "N60": [5.41, 4.22, 0.36], "N61": [8.78, 9.35, 7.65], "N62": [2.68, 0.18, 8.81], "N63": [6.59, 10.54, 3.47], "N64": [0.72, 2.88, 10.04], "Si65": [0.19, 9.79, 5.16], "Si66": [4.62, 8.1, 0.63], "Si67": [0.58, 10.62, 2.52], "Si68": [3.36, 0.32, 1.18], "Si69": [1.91, 2.86, 2.38], "Si70": [5.16, 2.37, 6.41], "Si71": [6.01, 0.01, 8.06], "Si72": [3.22, 4.07, 4.69], "Si73": [8.54, 7.73, 7.23], "Si74": [5.89, 0.03, 5.09], "Si75": [6.84, 1.52, 2.72], "Si76": [4.31, 8.19, 5.04], "Si77": [7.69, 1.59, 10.31], "Si78": [8.51, -0.06, 6.72], "Si79": [5.98, 5.63, 1.19], "Si80": [5.6, 5.83, 3.87], "Si81": [3.21, 9.35, 9.07], "Si82": [0.13, 4.29, 4.31], "Si83": [1.45, 7.29, 4.33], "Si84": [6.7, 8.83, 2.92], "Si85": [3.69, 1.57, 9.02], "Si86": [9.71, 1.98, 3.33], "Si87": [8.93, 9.93, 9.21], "Si88": [9.95, 3.58, 0.15], "Si89": [8.23, 4.39, 2.87], "Si90": [1.65, 5.39, 6.66], "Si91": [4.47, 3.08, 1.15], "Si92": [3.94, 4.32, 7.79], "Si93": [1.3, 3.11, 8.44], "Si94": [10.22, 1.64, 6.21], "Si95": [6.99, 10.07, 0.37], "Si96": [4.25, 1.71, 3.57], "Si97": [9.39, 8.5, 1.46], "Si98": [3.05, 5.73, 2.02], "Si99": [9.09, 7.19, 4.14], "Si100": [6.51, 7.19, 5.89], "Si101": [0.37, 1.46, 0.15], "Si102": [1.14, 0.17, 8.07], "Si103": [8.85, 5.76, 0.32], "Si104": [7.93, 2.86, 7.65], "Si105": [2.77, 6.66, 9.3], "Si106": [0.94, 7.31, 1.36], "Si107": [5.31, 7.75, 8.09], "Si108": [6.71, 4.64, 6.7], "Si109": [2.96, 9.94, 4.0], "Si110": [6.38, 4.36, 9.57], "Si111": [0.9, 7.96, 7.35], "Si112": [9.78, 5.19, 8.0], "Ag113": [0.64, 8.84, 10.08]}}, "gap_in_hse06_ev": 4.48, "gap_in_r2scan_ev": 3.59, "levels": [{"charges": "+3/+2", "above_valence_edge_in_hse06_ev": -0.74, "below_conduction_edge_in_hse06_ev": 5.22, "above_valence_edge_in_r2scan_ev": -0.93, "notes_on_hse06": ["Here it lies below the valence edge, so charge +3 is at best metastable."]}, {"charges": "+2/+1", "above_valence_edge_in_hse06_ev": -0.07, "below_conduction_edge_in_hse06_ev": 4.55, "above_valence_edge_in_r2scan_ev": -0.45, "notes_on_hse06": ["Here it lies below the valence edge, so charge +2 is at best metastable."]}, {"charges": "+1/0", "above_valence_edge_in_hse06_ev": 3.22, "below_conduction_edge_in_hse06_ev": 1.26, "above_valence_edge_in_r2scan_ev": 2.45}, {"charges": "0/−1", "above_valence_edge_in_hse06_ev": 2.57, "below_conduction_edge_in_hse06_ev": 1.91, "above_valence_edge_in_r2scan_ev": 1.96}, {"charges": "+1/−1", "above_valence_edge_in_hse06_ev": 2.89, "below_conduction_edge_in_hse06_ev": 1.59, "above_valence_edge_in_r2scan_ev": 2.21}], "vertical_levels": [{"from_charge": "+3", "to_charge": "+2", "above_valence_edge_in_hse06_ev": 0.01, "below_conduction_edge_in_hse06_ev": 4.47}, {"from_charge": "+2", "to_charge": "+1", "above_valence_edge_in_hse06_ev": 0.96, "below_conduction_edge_in_hse06_ev": 3.52}, {"from_charge": "0", "to_charge": "+1", "above_valence_edge_in_hse06_ev": 1.09, "below_conduction_edge_in_hse06_ev": 3.39}, {"from_charge": "0", "to_charge": "−1", "above_valence_edge_in_hse06_ev": 3.45, "below_conduction_edge_in_hse06_ev": 1.03}, {"from_charge": "−1", "to_charge": "0", "above_valence_edge_in_hse06_ev": 1.72, "below_conduction_edge_in_hse06_ev": 2.76}], "u_by_charge_in_hse06_ev": {"+2": 0.67, "+1": 3.28, "0": -0.65}, "states_in_hse06": [{"charge": "+3", "unpaired_electrons": 0, "carriers": "on or beside the defect", "formation_energy_in_r2scan_ev": 2.44, "correction_included_in_hse06_ev": 2.7, "bonds_of_the_added_Ag": "N at 2.11, N at 2.12, N at 2.13, N at 2.19 Å", "other_minima": [{"uncorrected_energy_over_this_in_hse06_ev": -0.39, "unpaired_electrons": 2, "carriers": "some trapped elsewhere in the film"}], "unpaired_electrons_tried_in_either_method": [0, 2], "starts": {"HSE06": 2, "r²SCAN": 16}, "largest_force_ev_per_angstrom": 0.03, "relaxed_positions_of_atoms_that_moved_over_0.15_angstrom": {"N20": [2.1, 8.21, 8.47], "N45": [1.82, 7.01, 0.06], "N58": [9.77, 6.92, 1.02], "Si81": [3.35, 9.44, 9.0], "Si98": [3.22, 5.61, 2.35], "Si105": [2.77, 6.72, 9.16], "Si106": [0.83, 7.17, 1.46], "Ag113": [0.88, 8.77, 10.1]}}, {"charge": "+2", "unpaired_electrons": 1, "carriers": "on or beside the defect", "formation_energy_in_r2scan_ev": 1.51, "correction_included_in_hse06_ev": 1.38, "bonds_of_the_added_Ag": "N at 2.21, N at 2.22, N at 2.24, N at 2.36 Å", "atoms_with_most_spin": [{"atom": "N45", "spin": 0.38, "from_the_added_atom_angstrom": 2.4, "bonds": "Si at 1.71, Si at 1.71, Ag at 2.36 Å"}, {"atom": "Ag113", "spin": 0.24}, {"atom": "N20", "spin": 0.15, "from_the_added_atom_angstrom": 2.2, "bonds": "Si at 1.75, Si at 1.76, Si at 1.78, Ag at 2.22 Å"}, {"atom": "N21", "spin": 0.11, "from_the_added_atom_angstrom": 2.2, "bonds": "Si at 1.78, Si at 1.79, Si at 1.94, Ag at 2.21 Å"}], "unpaired_electrons_tried_in_either_method": [1], "starts": {"HSE06": 1, "r²SCAN": 17}, "largest_force_ev_per_angstrom": 0.015, "relaxed_positions_of_atoms_that_moved_over_0.15_angstrom": {"N20": [2.16, 8.17, 8.43], "N45": [1.89, 6.85, 0.08], "N58": [9.8, 6.94, 0.98], "Si98": [3.2, 5.62, 2.33], "Ag113": [0.79, 8.79, 10.05]}}, {"charge": "+1", "unpaired_electrons": 0, "carriers": "on or beside the defect", "lowest_of_the_charges_tried_at_fermi_levels": "below 2.89 eV", "formation_energy_in_r2scan_ev": 1.06, "correction_included_in_hse06_ev": 0.52, "bonds_of_the_added_Ag": "N at 2.22, N at 2.25, N at 2.26, Si at 2.57 Å", "unpaired_electrons_tried_in_either_method": [0, 2], "starts": {"HSE06": 1, "r²SCAN": 13}, "largest_force_ev_per_angstrom": 0.038}, {"charge": "0", "unpaired_electrons": 1, "carriers": "on or beside the defect", "formation_energy_in_r2scan_ev": 3.51, "bonds_of_the_added_Ag": "N at 2.24, N at 2.26, N at 2.38, Si at 2.38, Si at 2.49 Å", "atoms_with_most_spin": [{"atom": "Si87", "spin": 0.3, "from_the_added_atom_angstrom": 2.4, "bonds": "N at 1.70, N at 1.70, N at 1.73, Ag at 2.38 Å"}, {"atom": "Ag113", "spin": 0.24}], "other_minima": [{"uncorrected_energy_over_this_in_hse06_ev": 0.06, "unpaired_electrons": 1}], "unpaired_electrons_tried_in_either_method": [1], "starts": {"HSE06": 2, "r²SCAN": 13}, "largest_force_ev_per_angstrom": 0.016, "relaxed_positions_of_atoms_that_moved_over_0.15_angstrom": {"N6": [9.97, 6.86, 7.5], "N49": [7.07, 0.1, 9.37], "N58": [9.84, 6.96, 1.02], "Si87": [9.42, 9.45, 9.32], "Ag113": [0.07, 7.6, 9.65]}}, {"charge": "−1", "unpaired_electrons": 0, "carriers": "on or beside the defect", "lowest_of_the_charges_tried_at_fermi_levels": "above 2.89 eV", "formation_energy_in_r2scan_ev": 5.47, "correction_included_in_hse06_ev": -0.14, "bonds_of_the_added_Ag": "N at 2.32, Si at 2.33, N at 2.39, N at 2.48, N at 2.53 Å", "unpaired_electrons_tried_in_either_method": [0], "starts": {"HSE06": 1, "r²SCAN": 24}, "largest_force_ev_per_angstrom": 0.031, "relaxed_positions_of_atoms_that_moved_over_0.15_angstrom": {"N6": [9.95, 6.79, 7.38], "N20": [2.24, 8.08, 8.49], "N49": [7.07, 0.11, 9.38], "N58": [9.83, 6.91, 1.13], "Si78": [8.52, -0.07, 6.9], "Si87": [9.56, 9.29, 9.33], "Ag113": [0.12, 7.44, 9.61]}}]}